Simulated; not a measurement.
{"material": "AlN with Zr on 12.5% of the cation sites and compensating vacancies on 4.17% of the cation sites, stress-free", "series": ["AlN with 6 X on cation sites and 2 cation vacancies, in a cell of 48 formula units, stress-free: the element X changes", "AlN with 3n Zr on cation sites and n cation vacancies, in a cell of 48 formula units, stress-free: the number n changes", "Wurtzites with 6 Zr on cation sites and 2 cation vacancies, in a cell of 48 formula units, stress-free: the host changes"], "method": "Plane-wave PAW DFT in our DFT code, with static nuclei, in a neutral periodic cell of 48 formula units, Al40Zr6N48. Structures were searched with the learned potential PET-MAD, which also proposed the steps, and relaxed on r²SCAN+rVV10's forces at the k-point (¼, ¼, ¼). Values in r²SCAN, PBEsol and LDA are each relaxed again in that functional, on its own lattice, and HSE06's are single points on the r²SCAN+rVV10 structures. Energies, gaps and charges are taken on four k-points that include Γ, after a search for lower electronic states, which also tries spin in the main method, and in the others if the gap is narrow. A gap is between the last filled and the first empty level there, a defect's included. The smooth cutoff is centred at 570 eV, or 510 eV in HSE06. The cell's size and c/a are free, and it keeps its hexagonal or cubic shape. The cations are in one fixed quasi-random arrangement. Coordinations are Hoppe's effective ones, with their weighted bond lengths. PET-MAD tried each compensating vacancy or guest anion on each site in turn, separately in each stress-free phase. The layered structure is the wurtzite's own cell, relaxed with each column's mean buckling held at zero, so it needn't be a minimum. Rock salt and zinc blende have a quasi-random arrangement of their own. Two cells' levels are lined up by the mean electrostatic potential at their N atoms. There is no vibrational, surface or interface energy.", "known_errors": ["The checks against measurements give mean differences, for r²SCAN+rVV10 unless another method is named. Our marks were set beforehand. A value's is in brackets, and changes between compositions or stresses have to be within 50% of their size, with 80% going the right way.", "The lattice constant a, against AlScN and GaScN films: 0.8% off on 13 values (mark 1%); the changes are 31% off; 9 of 9 go the right way. This met our marks.", "The ratio c/a, against AlScN, AlBN, GaScN and ZnMgO films: 0.9% off on 20 values (mark 1.5%); the changes are 33% off; 12 of 12 go the right way. This met our marks.", "The HSE06 gap, against AlScN, AlBN, AlYN and ZnMgO films: 12% off on 13 values (mark 10%); the changes are 39% off; 7 of 8 go the right way. This missed our marks.", "The dopant's share past which rock salt is lower than wurtzite, against where it first appears in films: 33% off on 4 values (mark 25%). This missed our marks. It's 49% against 35 to 40% in AlScN, 37% against 58% in ZnMgO, and 19% against 30% in AlCrN.", "Other dopants weren't checked, nor the effects of vacancies or strain.", "VASP's r²SCAN+rVV10 differs by 1% on 7 energies (of 339 meV per formula unit on average).", "In undoped crystals, on 33 energies (of 350 meV per formula unit on average), the differences from the RPA are 3% for r²SCAN+rVV10, 5% for r²SCAN, 9% for PBEsol, 6% for LDA and 4% for HSE06.", "A doped cell's stress-free phases are searched twice, the second time harder. So a lower form may remain.", "Another quasi-random arrangement of the dopants changed 36 energies between phases by 5% on average, and 27 meV per formula unit at most."], "energy_over_the_wurtzite_phase_meV_per_formula_unit": {"layered hexagonal (held flat)": {"r²SCAN+rVV10": 147.3, "r²SCAN": 156.5, "PBEsol": 111.6, "LDA": 108.7, "HSE06": 142.4, "methods_agree_on_the_sign": "yes"}, "rock salt": {"r²SCAN+rVV10": 221.6, "r²SCAN": 262.9, "PBEsol": 133.1, "LDA": 120.0, "HSE06": 215.1, "methods_agree_on_the_sign": "yes"}, "zinc blende": {"r²SCAN+rVV10": 84.6, "r²SCAN": 85.6, "PBEsol": 83.2, "LDA": 84.0, "HSE06": 92.0, "methods_agree_on_the_sign": "yes"}}, "lowest_of_these": {"r²SCAN+rVV10": "wurtzite", "r²SCAN": "wurtzite", "PBEsol": "wurtzite", "LDA": "wurtzite", "HSE06": "wurtzite"}, "changes": {"from": "AlN, stress-free", "the layered hexagonal (held flat) phase's energy over the wurtzite phase's, in meV per formula unit": {"r²SCAN+rVV10": -70.1, "r²SCAN": -70.9, "PBEsol": -73.1, "LDA": -72.5, "HSE06": -73.5, "methods_agree_on_the_sign": "yes"}, "the rock salt phase's energy over the wurtzite phase's, in meV per formula unit": {"r²SCAN+rVV10": -79.3, "r²SCAN": -79.3, "PBEsol": -75.6, "LDA": -74.0, "HSE06": -75.3, "methods_agree_on_the_sign": "yes"}, "the zinc blende phase's energy over the wurtzite phase's, in meV per formula unit": {"r²SCAN+rVV10": 36.7, "r²SCAN": 37.3, "PBEsol": 38.7, "LDA": 38.9, "HSE06": 39.7, "methods_agree_on_the_sign": "yes"}, "the wurtzite phase's gap, in eV": {"r²SCAN+rVV10": -2.09, "r²SCAN": -2.08, "PBEsol": -1.72, "LDA": -2.06, "HSE06": -2.0, "methods_agree_on_the_sign": "yes"}, "the wurtzite phase's last filled and first empty levels, in eV": {"HSE06": [0.94, -1.05]}}, "phases": {"wurtzite": {"search": "PET-MAD relaxed 171 starts, of which 169 kept this phase, and r²SCAN+rVV10 refined 8.", "r²SCAN+rVV10": {"a_A": 3.183, "c_A": 4.966, "c_over_a": 1.56, "mean_u": 0.3941, "least_and_most_buckling_of_a_column_A": [0.06, 0.61], "volume_per_cation_site_A3": 21.79, "by_element": {"Al": {"coordination": 4.0, "bond_A": 1.896, "bader_charge_e": 2.5}, "Zr": {"coordination": 4.1, "bond_A": 2.071, "bader_charge_e": 2.32}, "N": {"coordination": 3.7, "bond_A": 1.909, "bader_charge_e": -2.37}}}, "r²SCAN": {"a_A": 3.187, "c_A": 4.978}, "PBEsol": {"a_A": 3.192, "c_A": 4.961}, "LDA": {"a_A": 3.168, "c_A": 4.919}, "gap_eV": {"r²SCAN+rVV10": 2.8, "r²SCAN": 2.82, "PBEsol": 2.39, "LDA": 2.36, "HSE06": 3.63}, "lowest_sites_found": [{"what": "cation vacancy", "bonded_sites": ["N", "N", "N", "N"], "nearest_dopant_A": 3.1, "nearest_vacancy_A": 4.4}, {"what": "cation vacancy", "bonded_sites": ["N", "N", "N", "N"], "nearest_dopant_A": 3.1, "nearest_vacancy_A": 4.4}]}, "layered hexagonal (held flat)": {"r²SCAN+rVV10": {"a_A": 3.349, "c_A": 4.252, "c_over_a": 1.27, "mean_u": 0.5, "least_and_most_buckling_of_a_column_A": [0.0, 0.0], "volume_per_cation_site_A3": 20.66, "by_element": {"Al": {"coordination": 4.5, "bond_A": 1.949, "bader_charge_e": 2.52}, "Zr": {"coordination": 4.7, "bond_A": 2.089, "bader_charge_e": 2.32}, "N": {"coordination": 4.3, "bond_A": 1.964, "bader_charge_e": -2.39}}}, "r²SCAN": {"a_A": 3.353, "c_A": 4.26}, "PBEsol": {"a_A": 3.36, "c_A": 4.244}, "LDA": {"a_A": 3.336, "c_A": 4.205}, "gap_eV": {"r²SCAN+rVV10": 2.56, "r²SCAN": 2.58, "PBEsol": 2.16, "LDA": 2.15, "HSE06": 3.33}, "last_filled_and_first_empty_levels'_shifts_from_the_wurtzite_phase_eV": {"HSE06": [0.35, 0.05]}}, "rock salt": {"search": "PET-MAD relaxed 171 starts, of which 171 kept this phase, and r²SCAN+rVV10 refined 12.", "r²SCAN+rVV10": {"a_A": 4.136, "volume_per_cation_site_A3": 17.69, "by_element": {"Al": {"coordination": 5.8, "bond_A": 2.036, "bader_charge_e": 2.53}, "Zr": {"coordination": 5.4, "bond_A": 2.131, "bader_charge_e": 2.37}, "N": {"coordination": 5.5, "bond_A": 2.046, "bader_charge_e": -2.41}}}, "r²SCAN": {"a_A": 4.142}, "PBEsol": {"a_A": 4.142}, "LDA": {"a_A": 4.109}, "gap_eV": {"r²SCAN+rVV10": 2.39, "r²SCAN": 2.41, "PBEsol": 1.91, "LDA": 1.88, "HSE06": 3.14}, "last_filled_and_first_empty_levels'_shifts_from_the_wurtzite_phase_eV": {"HSE06": [0.1, -0.4]}, "lowest_sites_found": [{"what": "cation vacancy", "bonded_sites": ["N", "N", "N", "N", "N", "N"], "nearest_dopant_A": 2.9, "nearest_vacancy_A": 2.9}, {"what": "cation vacancy", "bonded_sites": ["N", "N", "N", "N", "N", "N"], "nearest_dopant_A": 2.9, "nearest_vacancy_A": 2.9}]}, "zinc blende": {"search": "PET-MAD relaxed 179 starts, of which 179 kept this phase, and r²SCAN+rVV10 refined 13.", "r²SCAN+rVV10": {"a_A": 4.434, "volume_per_cation_site_A3": 21.79, "by_element": {"Al": {"coordination": 4.0, "bond_A": 1.895, "bader_charge_e": 2.49}, "Zr": {"coordination": 3.9, "bond_A": 2.072, "bader_charge_e": 2.31}, "N": {"coordination": 3.7, "bond_A": 1.908, "bader_charge_e": -2.36}}}, "r²SCAN": {"a_A": 4.44}, "PBEsol": {"a_A": 4.441}, "LDA": {"a_A": 4.406}, "gap_eV": {"r²SCAN+rVV10": 2.1, "r²SCAN": 2.12, "PBEsol": 1.63, "LDA": 1.63, "HSE06": 2.75}, "last_filled_and_first_empty_levels'_shifts_from_the_wurtzite_phase_eV": {"HSE06": [0.4, -0.48]}, "lowest_sites_found": [{"what": "cation vacancy", "bonded_sites": ["N", "N", "N", "N"], "nearest_dopant_A": 3.1, "nearest_vacancy_A": 3.1}, {"what": "cation vacancy", "bonded_sites": ["N", "N", "N", "N"], "nearest_dopant_A": 3.1, "nearest_vacancy_A": 3.1}]}}, "r²SCAN+rVV10_structure_of_the_wurtzite_phase": {"cell_A": [[9.55, 0.0, 0.0], [0.0, 11.028, 0.0], [0.0, 0.0, 9.932]], "fractional_positions": {"Al": "0.9981 0.0008 0.0016; 0.1657 0.2498 0.0016; 0.0022 0.1624 0.2521; 0.1584 0.4156 0.2441; 0.9932 0.9992 0.5026; 0.1623 0.2506 0.5031; 0.9999 0.1663 0.7532; 0.1653 0.4128 0.7560; 0.0027 0.5029 0.9989; 0.1645 0.7495 0.0014; 0.0004 0.6695 0.2529; 0.1575 0.9175 0.2450; 0.0030 0.5006 0.5067; 0.1511 0.7520 0.4963; 0.9964 0.6681 0.7529; 0.1592 0.9207 0.7569; 0.3308 0.0031 0.0068; 0.5016 0.2483 0.0114; 0.3345 0.1737 0.2472; 0.5120 0.2410 0.4958; 0.3298 0.1606 0.7575; 0.3356 0.5005 0.0188; 0.4929 0.7545 0.9880; 0.3207 0.6814 0.2539; 0.4971 0.9234 0.2447; 0.5063 0.9218 0.7577; 0.6678 0.0008 0.0029; 0.8337 0.2438 0.9982; 0.6643 0.1562 0.2510; 0.6721 0.9967 0.5014; 0.8366 0.2456 0.5077; 0.6712 0.1584 0.7540; 0.8435 0.4158 0.7594; 0.6632 0.5004 0.9968; 0.8365 0.7534 0.0022; 0.8360 0.9189 0.2527; 0.6861 0.5024 0.5166; 0.8321 0.7492 0.5051; 0.6770 0.6747 0.7602; 0.8352 0.9170 0.7524", "Zr": "0.3339 0.9972 0.4903; 0.5053 0.4068 0.7292; 0.3488 0.4934 0.4429; 0.3360 0.6719 0.7207; 0.8246 0.4118 0.2482; 0.6546 0.6729 0.2511", "N": "0.9975 0.0017 0.1916; 0.1625 0.2506 0.1920; 0.0009 0.1634 0.4454; 0.1510 0.4088 0.4367; 0.9982 0.0034 0.6945; 0.1659 0.2476 0.6960; 0.0014 0.1657 0.9429; 0.1689 0.4168 0.9486; 0.0029 0.5072 0.1889; 0.1578 0.7551 0.1915; 0.9951 0.6631 0.4446; 0.1465 0.9120 0.4352; 0.0054 0.5005 0.6995; 0.1481 0.7621 0.6889; 0.9990 0.6676 0.9427; 0.1649 0.9173 0.9471; 0.3230 0.0032 0.2015; 0.5040 0.2272 0.1930; 0.3328 0.1837 0.4407; 0.5309 0.4068 0.4990; 0.3305 0.9949 0.7028; 0.5001 0.2220 0.6912; 0.3308 0.1676 0.9467; 0.4965 0.4154 0.9479; 0.3168 0.5123 0.2136; 0.4749 0.7633 0.1821; 0.3155 0.6743 0.4510; 0.5123 0.9328 0.4301; 0.3213 0.4882 0.6792; 0.5158 0.7584 0.7269; 0.3271 0.6631 0.9434; 0.4981 0.9253 0.9489; 0.6709 0.9927 0.1913; 0.8338 0.2319 0.1887; 0.6780 0.1623 0.4439; 0.8414 0.4114 0.4586; 0.6719 0.9977 0.6939; 0.8335 0.2502 0.6994; 0.6678 0.1657 0.9426; 0.8364 0.4138 0.9521; 0.6625 0.5031 0.1823; 0.8444 0.7574 0.1919; 0.6867 0.6540 0.4481; 0.8342 0.9139 0.4447; 0.6897 0.5103 0.7091; 0.8376 0.7535 0.6968; 0.6690 0.6704 0.9544; 0.8340 0.9181 0.9429"}}, "run_times": ["one phase's search with PET-MAD, and its r²SCAN+rVV10 relaxations in our DFT code, 6 runs (94 atoms): 379 to 1,258 s each on 8 vCPUs (AMD EPYC).", "one route's r²SCAN+rVV10 relaxations and elastic bands in our DFT code, with starts and steps from PET-MAD (94 atoms): 808 s on 8 vCPUs (AMD EPYC).", "r²SCAN+rVV10 single points in our DFT code, with a search for lower electronic states and Bader charges (94 atoms): 330 s on 16 vCPUs (AMD EPYC).", "the phases, bands and saddle relaxed again in r²SCAN, in our DFT code, with steps from PET-MAD (94 atoms): 587 s on 8 vCPUs (AMD EPYC).", "r²SCAN single points in our DFT code, with a search for lower electronic states (94 atoms): 162 s on 16 vCPUs (AMD EPYC).", "the phases, bands and saddle relaxed again in PBEsol, in our DFT code, with steps from PET-MAD (94 atoms): 402 s on 8 vCPUs (AMD EPYC).", "PBEsol single points in our DFT code, with a search for lower electronic states (94 atoms): 52 s on 16 vCPUs (AMD EPYC).", "the phases, bands and saddle relaxed again in LDA, in our DFT code, with steps from PET-MAD (94 atoms): 489 s on 8 vCPUs (AMD EPYC).", "LDA single points in our DFT code, with a search for lower electronic states (94 atoms): 50 s on 16 vCPUs (AMD EPYC).", "HSE06 single points in our DFT code, with a search for lower electronic states (94 atoms): 37 s on one H200."]}